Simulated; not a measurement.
{"formula": "In(NO3)3·5H2O", "space_group": "C2/c", "property": "electric field gradients and quadrupole couplings", "method": {"name": "r²SCAN+rVV10", "program": "dft", "known_error": "In our tests on 74 crystals, 83 quadrupole couplings of various elements lay typically 10% from the measured ones, and within 25% four times in five, though small ones can be far off."}, "notes": ["The gradients are for atoms at rest. Vzz is the tensor's principal value of largest size. A coupling is the size of eQVzz/h, for the isotope's tabulated quadrupole moment Q (Stone, IAEA, INDC(NDS)-0833, 2021). A site's number counts its element's sites in the structure's order.", "Spin–orbit coupling is left out, which can move the gradients at and beside In. In our tests it moved some heavy elements' by next to nothing, and Bi's in Bi₂Se₃ by over half.", "Our tests had no ²H, and no ¹⁴N in a molecule. Where water or a CH₃, NH₃ or NH₄ group turns, a measured coupling is an average, and can be far smaller.", "The remaining notes are on the crystal's structure and ground state.", "In a crystal of molecules, the gap in r²SCAN+rVV10 was typically 35 to 45% narrower than by G₀W₀ in our tests."], "caution": "Some of these results are doubtful; see the notes after them.", "values": {"sites": {"In": {"Vzz_1e21_V_per_m2": 3.76, "asymmetry": 0.91, "Vzz_axis": "along b (towards a neighbouring O)", "isotope": "115In", "quadrupole_coupling_size_MHz": 70.1, "highest_NQR_line_MHz": 10.9}, "N1": {"Vzz_1e21_V_per_m2": 0.61, "asymmetry": 0.51, "isotope": "14N", "quadrupole_coupling_size_MHz": 0.301, "highest_NQR_line_MHz": 0.264}, "N2": {"Vzz_1e21_V_per_m2": -0.53, "asymmetry": 0.87, "isotope": "14N", "quadrupole_coupling_size_MHz": 0.261, "highest_NQR_line_MHz": 0.253}, "H1": {"Vzz_1e21_V_per_m2": 3.24, "asymmetry": 0.15, "isotope": "2H", "quadrupole_coupling_size_MHz": 0.224, "highest_NQR_line_MHz": 0.176}, "H2": {"Vzz_1e21_V_per_m2": 3.7, "asymmetry": 0.14, "isotope": "2H", "quadrupole_coupling_size_MHz": 0.256, "highest_NQR_line_MHz": 0.201}, "H3": {"Vzz_1e21_V_per_m2": 3.35, "asymmetry": 0.17, "isotope": "2H", "quadrupole_coupling_size_MHz": 0.231, "highest_NQR_line_MHz": 0.183}, "H4": {"Vzz_1e21_V_per_m2": 3.48, "asymmetry": 0.14, "isotope": "2H", "quadrupole_coupling_size_MHz": 0.241, "highest_NQR_line_MHz": 0.189}, "H5": {"Vzz_1e21_V_per_m2": 2.92, "asymmetry": 0.14, "isotope": "2H", "quadrupole_coupling_size_MHz": 0.201, "highest_NQR_line_MHz": 0.158}, "O1": {"Vzz_1e21_V_per_m2": -16.0, "asymmetry": 0.59, "isotope": "17O", "quadrupole_coupling_size_MHz": 9.92, "highest_NQR_line_MHz": 2.81}, "O2": {"Vzz_1e21_V_per_m2": -21.4, "asymmetry": 0.91, "isotope": "17O", "quadrupole_coupling_size_MHz": 13.3, "highest_NQR_line_MHz": 3.56}, "O3": {"Vzz_1e21_V_per_m2": -15.2, "asymmetry": 0.5, "isotope": "17O", "quadrupole_coupling_size_MHz": 9.42, "highest_NQR_line_MHz": 2.7}, "O4": {"Vzz_1e21_V_per_m2": 21.5, "asymmetry": 0.48, "isotope": "17O", "quadrupole_coupling_size_MHz": 13.3, "highest_NQR_line_MHz": 3.84}, "O5": {"Vzz_1e21_V_per_m2": 21.8, "asymmetry": 0.58, "isotope": "17O", "quadrupole_coupling_size_MHz": 13.5, "highest_NQR_line_MHz": 3.83}, "O6": {"Vzz_1e21_V_per_m2": 21.7, "asymmetry": 0.73, "isotope": "17O", "quadrupole_coupling_size_MHz": 13.4, "highest_NQR_line_MHz": 3.71}, "O7": {"Vzz_1e21_V_per_m2": 21.2, "asymmetry": 0.87, "isotope": "17O", "quadrupole_coupling_size_MHz": 13.1, "highest_NQR_line_MHz": 3.54}, "O8": {"Vzz_1e21_V_per_m2": -13.0, "asymmetry": 0.62, "isotope": "17O", "quadrupole_coupling_size_MHz": 8.05, "highest_NQR_line_MHz": 2.27}}}, "structure": {"cell": {"a": 10.147, "b": 9.038, "c": 11.315, "beta": 90.51}, "sites": [["In", "4e", 0, 0.1835, 0.25], ["N", "4e", 0, 0.8822, 0.25], ["N", "8f", 0.2132, 0.4881, 1.0053], ["H", "8f", 0.0419, 0.2941, 0.4815], ["H", "8f", 0.0484, 0.4886, 0.3066], ["H", "8f", 0.0749, 0.171, 0.012], ["H", "8f", 0.2553, 0.1811, 0.1972], ["H", "8f", 0.2437, 0.3315, 0.6636], ["O", "4e", 0, 0.4279, 0.25], ["O", "4e", 0, 0.7474, 0.25], ["O", "8f", 0.0156, 0.2267, 0.0636], ["O", "8f", 0.0632, 0.0432, 0.6739], ["O", "8f", 0.1614, 0.3959, 0.5466], ["O", "8f", 0.1678, 0.4331, 0.9122], ["O", "8f", 0.193, 0.0688, 0.9405], ["O", "8f", 0.2094, 0.2143, 0.2682]], "relaxed_in": "r²SCAN+rVV10", "starting_structure": "a calculated one from the Materials Project"}, "ground_state": {"method": "r²SCAN+rVV10", "program": "dft", "energy_above_hull_meV_per_atom": 0, "magnetic_order": "none"}, "notes_on_the_results": {"notes": ["By Löwdin's projections, In's p orbital along the axis of Vzz holds 0.37 electrons, and the two across it 0.35 each on average. These counts move charge from anions to cations, so they compare only between sites with like neighbours, and to about 0.03 electron. In our tests an imbalance of under 0.2 electron followed the gradient poorly.", "Where the asymmetry is near 1, Vzz's sign and axis say little."]}, "run_times": {"this_property": ["r²SCAN+rVV10 single point with electric field gradients (56 atoms, 96 k-points): 27 s on 16 vCPUs (AMD EPYC).", "r²SCAN+rVV10 single point (56 atoms, 96 k-points): 28 s on 16 vCPUs (AMD EPYC).", "Together these used 15 vCPU-minutes."]}}